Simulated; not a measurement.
{"formula": "AgScS2", "space_group": "P-3m1", "property": "phonon spectrum", "method": {"name": "harmonic phonons by finite displacements in r²SCAN", "program": "The DFT code for the forces and phonopy 4.13 for the interpolation, with our own scripts for the force constants and sums", "known_error": "In our tests of r²SCAN on insulators without moments, the highest optical frequency at Γ, without any longitudinal shift, was typically 1.3% from the measured one (91 crystals) and the entropy at 298 K 1.2% (62), with nine in ten within about 6 and 4%, but one soft polar mode was 30% too low."}, "notes": ["The force constants are from frozen waves at 8 distinct wavevectors, on a superlattice that is at least 12 Å across.", "The LO–TO splitting is from Born charges and ε∞ found by perturbation theory with r²SCAN.", "The optical frequencies at Γ are without the shift of the longitudinal modes.", "The sums over the modes are given whether or not the crystal survives to each temperature, and leave out anharmonicity and thermal expansion.", "An instability between the calculated wavevectors could be missed, as could a weak one to a uniform strain.", "The Debye temperature is that of a Debye spectrum with the same mean frequency, and can lie far from the usual one, which rests on the sound waves.", "The dispersion's lines are in the reciprocal axes of the conventional cell, and run from Γ up to the wave that doubles the primitive cell. A point with * is interpolated, which is least sure for the lowest branches, and can make a real mode imaginary. At ζ = 0 the longitudinal modes have their shift for that direction.", "The remaining notes are on the crystal's structure and ground state.", "r²SCAN puts Cu's and Ag's filled d levels too high, so such a compound's gap is typically 0.6 to 1.1 eV too narrow, and can close."], "values": {"has_imaginary_modes": false, "highest_frequency_cm-1": 379, "optical_frequencies_at_gamma_cm-1": [40, 40, 124, 213, 213, 219, 219, 297, 321], "highest_longitudinal_frequency_at_gamma_cm-1": 376, "frequencies_at_zone_boundary_cm-1": {"A": [28, 28, 29, 29, 95, 131, 213, 213, 220, 220, 285, 379], "M": [30, 49, 74, 145, 154, 205, 208, 217, 233, 279, 302, 308], "L": [32, 59, 79, 141, 141, 196, 221, 223, 229, 282, 296, 305]}, "dispersion_cm-1": {"(ζ, 0, 0)": {"ζ = 0": [0, 0, 0, 40, 47, 124, 213, 213, 219, 297, 321, 343], "ζ = 1/8*": [22, 24, 38, 63, 92, 117, 212, 222, 228, 292, 307, 343], "ζ = 1/4": [28, 42, 58, 102, 114, 161, 213, 227, 254, 270, 280, 341], "ζ = 3/8*": [29, 48, 73, 131, 136, 201, 210, 231, 234, 270, 281, 330], "ζ = 1/2": [30, 49, 74, 145, 154, 205, 208, 217, 233, 279, 302, 308]}, "(ζ, ζ, 0)": {"ζ = 0": [0, 0, 0, 40, 47, 124, 213, 213, 219, 297, 321, 343], "ζ = 1/6*": [30, 46, 64, 113, 124, 173, 222, 225, 257, 271, 275, 331], "ζ = 1/4": [39, 49, 74, 141, 167, 204, 223, 239, 253, 268, 274, 307], "ζ = 1/3*": [47, 47, 74, 152, 196, 196, 240, 240, 259, 266, 266, 296], "ζ = 1/2": [30, 49, 74, 145, 154, 205, 208, 217, 233, 279, 302, 308]}, "(0, 0, ζ)": {"ζ = 0": [0, 0, 0, 40, 40, 138, 213, 213, 219, 219, 297, 376], "ζ = 1/8*": [8, 8, 33, 39, 39, 138, 213, 213, 219, 219, 295, 377], "ζ = 1/4*": [16, 16, 37, 37, 63, 136, 213, 213, 219, 219, 291, 378], "ζ = 3/8*": [22, 22, 34, 34, 86, 133, 213, 213, 220, 220, 287, 379], "ζ = 1/2": [28, 28, 29, 29, 95, 131, 213, 213, 220, 220, 285, 379]}}, "density_of_states": {"bin_width_cm-1": 20, "percent_of_modes": [0, 10, 8, 8, 1, 3, 6, 6, 2, 4, 9, 11, 6, 10, 7, 4, 3, 1, 0]}, "mean_frequency_cm-1": 180, "mean_frequency_by_element_cm-1": {"Ag": 55, "Sc": 205, "S": 230}, "debye_temperature_of_the_mean_frequency_K": 345, "widest_gap_cm-1": 0, "zero_point_energy_meV_per_atom": 33.4, "vibrational_free_energy_meV_per_atom": {"50 K": 32, "100 K": 27, "200 K": 7, "298 K": -25, "600 K": -162, "1000 K": -404}, "vibrational_entropy_J_per_K_mol_atoms": {"50 K": 5.8, "100 K": 13.3, "200 K": 26.0, "298 K": 34.8, "600 K": 51.6, "1000 K": 64.1}, "isochoric_heat_capacity_J_per_K_mol_atoms": {"50 K": 7.5, "100 K": 14.7, "200 K": 21.2, "298 K": 23.1, "600 K": 24.5, "1000 K": 24.8}, "isochoric_specific_heat_at_298_K_J_per_g_K": 0.426, "mean_on_site_force_constant_N_per_m": {"Ag": 25, "Sc": 126, "S": 107}, "rms_displacement_along_one_axis_at_298_K_Å": {"Ag": 0.194, "Sc": 0.094, "S": 0.095}, "rms_displacement_along_one_axis_at_0_K_Å": {"Ag": 0.059, "Sc": 0.047, "S": 0.052}, "rms_displacement_by_axis_at_298_K_Å": {"Ag": {"c": 0.116, "perpendicular to c": 0.222}, "Sc": {"c": 0.099, "perpendicular to c": 0.091}, "S": {"c": 0.1, "perpendicular to c": 0.092}}}, "structure": {"cell": {"a": 3.718, "c": 6.434}, "sites": [["Ag", "1a", 0, 0, 0], ["Sc", "1b", 0, 0, 0.5], ["S", "2d", "1/3", "2/3", 0.2739]], "relaxed_in": "r²SCAN", "starting_structure": "a calculated one from the Open Quantum Materials Database"}, "ground_state": {"method": "r²SCAN", "program": "dft", "energy_above_hull_meV_per_atom": 0, "magnetic_order": "none"}, "notes_on_the_results": {"notes": ["The zone's boundary is listed only where a wave doubles the cell. The softest mode there has 100% of its kinetic energy on Ag, and moves the atoms mostly perpendicular to c. Ag moves furthest.", "The spectrum has no gap wider than 6 cm⁻¹."]}, "run_times": {"this_property": ["r²SCAN single point, 7 runs (4 atoms, 576 k-points): 10 to 27 s each on 4 vCPUs (AMD EPYC), summing to 2.5 min.", "r²SCAN single point, 27 runs: from 11 s (8 atoms, 288 k-points) to 30 s (16 atoms, 144 k-points) on 16 vCPUs (AMD EPYC), summing to 9.1 min.", "r²SCAN DFPT permittivity and Born charges with their ground state (4 atoms, 243 k-points, further k-points of its own for the field's response): 34 s on 4 vCPUs (AMD EPYC).", "phonopy, phonon spectrum and thermal properties from given force constants (4 atoms): 2 s on 4 vCPUs (Intel Xeon).", "phonopy, phonon density of states from given force constants (4 atoms): 2 s on 4 vCPUs (Intel Xeon).", "phonopy, phonon dispersion from given force constants (4 atoms): 2 s on 4 vCPUs (Intel Xeon).", "Together these used 2.6 vCPU-hours."]}}